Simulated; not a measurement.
{"formula": "Ca2Mg2GeSi", "space_group": "P4mm", "property": "spin–orbit splittings at the band edges", "method": {"name": "r²SCAN with spin–orbit coupling", "program": "dft", "known_error": "In our tests on 11 semiconductors with no atom heavier than tellurium, r²SCAN's split-off energies were typically 5% under the measured ones (in Carrier and Wei, arXiv:cond-mat/0403409), while its gaps are usually too narrow, and its spin splittings have had only one test against measurement (Sakano et al., arXiv:1205.3005)."}, "notes": ["The bands, and so the gap, were made self-consistent with spin–orbit coupling, with no atom moved."], "caution": "The crystal's structure or ground state is in some doubt; see the notes after the results.", "structure": {"cell": {"a": 4.391, "c": 7.295}, "sites": [["Ca", "1a", 0, 0, 0], ["Ca", "1b", 0.5, 0.5, 0.3086], ["Mg", "2c", 0.5, 0, 0.6554], ["Ge", "1a", 0, 0, 0.4214], ["Si", "1b", 0.5, 0.5, 0.8853]], "relaxed_in": "r²SCAN", "starting_structure": "a calculated one from the Open Quantum Materials Database"}, "values": {"r²SCAN_gap_without_the_coupling_eV": 0.29, "r²SCAN_gap_with_the_coupling_eV": 0.25, "valence_top_at": "Z", "conduction_bottom_at": "Γ", "valence_spin_splitting_meV": 0, "valence_spin_splitting_coefficient_α_eV_Å": "under 0.05", "conduction_spin_splitting_meV": 0, "conduction_spin_splitting_coefficient_α_eV_Å": "under 0.05"}, "ground_state": {"method": "r²SCAN", "program": "dft", "energy_above_hull_meV_per_atom": 24, "magnetic_order": "none"}, "notes_on_the_results": {"notes": ["Without the coupling, neither edge is a threefold level that lies clear of the other bands, so no split-off energy is given.", "Spins at the valence edge: the band's two branches lie within 1 meV of each other. Near Z they have no splitting that is linear in k, or one with a coefficient under 0.05 eV Å.", "Spins at the conduction edge: the band's two branches lie within 1 meV of each other. Near Γ they have no splitting that is linear in k, or one with a coefficient under 0.05 eV Å.", "The remaining notes are on the crystal's structure and ground state.", "In r²SCAN, a gap as narrow as this crystal's is often half the real one, or less."]}, "run_times": {"this_property": ["r²SCAN+SOC single point with band energies (6 atoms, 100 k-points, with a search for the band edges over many further k-points): 16 s on 16 vCPUs (AMD EPYC)."]}}